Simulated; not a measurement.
{"formula": "BiScO3", "space_group": "C2/c", "property": "electronic permittivity and Born charges", "method": {"name": "HSE06 perturbation theory, with the ions held, on the structure from r²SCAN", "program": "dft", "known_error": "In our tests of HSE06 on 19 crystals without moments, the electronic permittivity was typically 2% from the measured one, and at worst 35% too low."}, "notes": ["The indices and the reflectance, at normal incidence, hold well below the gap and above the vibrations, and the polarisability is by Clausius and Mossotti's relation. A single permittivity is a mean over directions, and the single index and the reflectance follow from the mean electronic permittivity. The principal indices are listed lowest first, and the birefringence is their spread.", "Tensors have x along a and y in the plane of a and b, and a Born tensor is that of the atom at its site's listed position, with a row for each direction of the field. An element's sites are numbered in the structure's order.", "The structure's stability wasn't tested in HSE06.", "The values leave out spin–orbit coupling.", "The remaining notes are on the crystal's structure and ground state.", "With spin–orbit coupling a gap in r²SCAN is usually too narrow, so it needn't be nearer the real one than the gap without."], "values": {"electronic_permittivity": 4.92, "refractive_index": 2.22, "principal_refractive_indices": [2.166, 2.225, 2.262], "birefringence": 0.096, "reflectance_below_the_gap": 0.143, "electronic_polarisability_Å3_per_formula_unit": 9.31, "electronic_permittivity_tensor": [[5.01, 0, 0.08], [0, 4.69, 0], [0.08, 0, 5.06]], "born_charges_e": [{"site": "Bi", "mean": 4.04, "tensor": [[4.13, 0.45, 0.21], [0.46, 3.64, 0.09], [0.23, 0.16, 4.33]]}, {"site": "Sc1", "mean": 4.04, "tensor": [[3.47, 0.78, -0.47], [0.92, 4.07, -0.18], [0.08, 0.37, 4.58]]}, {"site": "Sc2", "mean": 3.91, "tensor": [[4.4, 0, 0.54], [0, 3.72, 0], [-0.12, 0, 3.61]]}, {"site": "O1", "mean": -2.67, "tensor": [[-2.78, 0.29, 0.04], [-0.07, -2.37, 0.13], [0.08, 0.38, -2.87]]}, {"site": "O2", "mean": -2.66, "tensor": [[-2.13, -0.38, 0.06], [-0.2, -2.45, -0.23], [0.06, -0.05, -3.41]]}, {"site": "O3", "mean": -2.67, "tensor": [[-3.16, 0.03, -0.36], [-0.31, -2.71, -0.41], [-0.34, -0.55, -2.15]]}]}, "structure": {"cell": {"a": 9.889, "b": 5.833, "c": 10.063, "beta": 108.47}, "sites": [["Bi", "8f", 0.1354, 0.1826, 0.6337], ["Sc", "4c", 0.25, 0.25, 0], ["Sc", "4e", 0, 0.2479, 0.25], ["O", "8f", 0.0809, 0.182, 0.082], ["O", "8f", 0.1474, 0.0317, 0.8344], ["O", "8f", 0.1602, 0.4642, 0.3673]], "relaxed_in": "r²SCAN", "starting_structure": "a calculated one from the Materials Project"}, "ground_state": {"method": "r²SCAN", "program": "dft", "energy_above_hull_meV_per_atom": 25, "magnetic_order": "none"}, "notes_on_the_results": {"notes": ["The field's k-mesh was a little too coarse. So the response is corrected by two thirds of the change that r²SCAN shows from that mesh to a converged one, since HSE06's electronic permittivity changed by about that share in our tests. Uncorrected, its mean is 4.87.", "The remaining notes are on the crystal's structure and ground state.", "The crystal's relaxation began in space group Cc with 20 atoms in the primitive cell, and ended within 0.03 Å of the higher symmetry of space group C2/c.", "Without spin–orbit coupling, a wide gap in r²SCAN of an oxide of Bi is typically within about 10% of the measured edge of absorption."]}, "run_times": {"this_property": ["HSE06 single point (20 atoms, 15 k-points): 1.7 min on 16 vCPUs (AMD EPYC).", "HSE06 DFPT permittivity and Born charges with their ground state (20 atoms, 15 k-points): 12 min on 16 vCPUs (Intel Xeon).", "r²SCAN DFPT permittivity and Born charges with their ground state, 2 runs (20 atoms): 61 s (15 k-points) and 5.5 min (32 k-points, 144-point k-mesh for the field's response in a reduced basis) on 16 vCPUs.", "Together these used 5.4 vCPU-hours."]}}